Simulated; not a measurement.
{"formula": "BaCa2Si3O9", "space_group": "P-1", "property": "point defect", "of": {"defect": "interstitial H"}, "method": {"name": "r²SCAN supercell at one k-point, searched from several starting structures in PBEsol, corrected for its size, and set against HSE06's band edges", "program": "VASP 6.6.1, with our DFT code for the band edges and the permittivity, and pydefect 0.10.1 for the correction", "known_error": "Hydrogen's levels were 0.07 eV from measured ones on average in eight semiconductors, though in wide gaps it came out deep where a shallow state is also seen; formation energies were 0.5 eV off for Schottky and Frenkel pairs, nearly all in halides, and a like calculation of neutral oxygen vacancies was 0.8 eV off."}, "notes": ["Charges from +1 to −1 were calculated, in a supercell of 90 atoms whose images lie 10.5 Å apart. There, at one mean-value k-point, away from Γ, VASP relaxed eleven defect structures with PBEsol, and then, with r²SCAN, the best at each charge that the defect held. A relaxation stops, often at its first step in the second functional, once it is predicted to gain under 4 meV more in the first or 8 meV in the second, and that gain is counted. One that runs out of steps may have up to 50 meV left. The size correction (after Kumagai and Oba) uses a static permittivity of 8.8 to 12.1 by axis.", "Only its likeliest places were calculated, so a lower one may have been missed. Only the nearest neighbours are listed, so longer bonds may be left out. HSE06 often makes so wide a gap too narrow, by a few tenths of an eV or, in the widest, by over 2 eV, so levels may lie further from one edge or both than is given, and one just inside the true gap may be missed. The edges' error also passes into the formation energies of charged states, and of those with a shallow or localised carrier.", "The remaining notes are on the crystal's structure and ground state.", "The gap in r²SCAN is typically 20 to 30% too narrow, by our tests."], "values": {"host_band_gap_eV": 6.51, "stable_charges": [1, -1], "transition_levels": [{"charges": "+1/-1", "above_valence_band_eV": 4.18, "below_conduction_band_eV": 2.33}], "formation_energy_with_fermi_level_at_valence_band_top_eV": {"+1": -1.8, "-1": 6.57}, "formation_energy_with_fermi_level_in_mid_gap_eV": 1.46, "growth_for_these_energies": {"favours_the_defect": "most", "chemical_potentials_from_elements_at_0_K_eV": {"H": -0.71}, "in_equilibrium_with": ["H₂ gas at 1000 K and 1 bar"]}}, "structure": {"cell": {"a": 6.693, "b": 6.759, "c": 9.622, "alpha": 88.28, "beta": 69.79, "gamma": 77.73}, "sites": [["Ba", "2i", 0.1691, 0.4515, 0.1514], ["Ca", "2i", 0.2261, 0.9379, 0.8277], ["Ca", "2i", 0.2749, 0.2208, 0.4891], ["Si", "2i", 0.2306, 0.7351, 0.4809], ["Si", "2i", 0.2917, 0.9413, 0.1951], ["Si", "2i", 0.3766, 0.4036, 0.7764], ["O", "2i", 0.0385, 0.6407, 0.5866], ["O", "2i", 0.138, 0.8618, 0.3548], ["O", "2i", 0.1534, 0.0087, 0.0892], ["O", "2i", 0.2275, 0.601, 0.8755], ["O", "2i", 0.2337, 0.2669, 0.7366], ["O", "2i", 0.337, 0.8729, 0.5557], ["O", "2i", 0.4001, 0.1134, 0.2328], ["O", "2i", 0.4252, 0.5454, 0.3722], ["O", "2i", 0.4826, 0.7298, 0.1242]], "relaxed_in": "r²SCAN", "starting_structure": "a measured one from the Crystallography Open Database"}, "ground_state": {"method": "r²SCAN", "program": "our DFT code", "energy_above_hull_meV_per_atom": 0, "magnetic_order": "none"}, "notes_on_the_results": {"notes": ["Aligned by the mean electrostatic potential, HSE06's valence-band top lies 0.81 eV below r²SCAN's, and its conduction-band bottom 0.24 eV above r²SCAN's, whose gap is 5.47 eV with the supercell's settings. Unless it is said below, a deep level stays put while those edges move, so its depth changes by that edge's shift.", "The level (+1/−1) takes more than one electron at once (negative U), and there the charge 0 lies 1.13 eV higher.", "At a charge of +1, it has 1 O at 1.02 Å. At a charge of −1, it has 2 Si at 1.60 to 1.86 Å.", "With the Fermi level at the valence-band top, the formation energy is 3.52 eV at a charge of 0. By these runs that charge is never stable.", "H₂ is taken as no richer than at 1000 K and 1 bar, and all else is at 0 K. Steam and hydrogen's other gaseous compounds are counted only as solids at 0 K, so in a crystal that hydrogen reduces easily the true formation energy is higher. With the Fermi level less than 1.80 eV above the valence-band top its energy is below zero, so it would form until it had pushed the Fermi level back."]}, "run_times": {"this_property": ["Our DFT code, r²SCAN single point (30 atoms, 24 k-points): 13 s on 4 vCPUs (AMD EPYC).", "Our DFT code, HSE06 single point with band energies (30 atoms, 18 k-points, bands at 3 k-points): 3.0 min on 16 vCPUs (AMD EPYC).", "Our DFT code, r²SCAN single point with band energies (30 atoms, 60 k-points, bands at 4 k-points): 13 s on 16 vCPUs (AMD EPYC).", "Our DFT code, r²SCAN DFPT Γ-point phonons, permittivity and Born charges with their ground state (30 atoms, 24 k-points, further k-points of its own for the field's response): 80 s on 16 vCPUs (AMD EPYC).", "pydefect, finite-size charge corrections, 11 runs: 2 s each on 4 vCPUs (AMD EPYC), summing to 22 s.", "Its runs, timed or not, include those on the perfect crystal, and any on an element, but not those behind its hull of competing phases."]}}